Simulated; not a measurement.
{"formula": "Na2TiO3", "space_group": "C2/c", "property": "electronic permittivity and Born charges", "method": {"name": "HSE06 perturbation theory, with the ions held, on the structure from r²SCAN", "program": "dft", "known_error": "In our tests of HSE06 on 19 crystals without moments, the electronic permittivity was typically 2% from the measured one, and at worst 35% too low."}, "notes": ["The indices and the reflectance, at normal incidence, hold well below the gap and above the vibrations, and the polarisability is by Clausius and Mossotti's relation. A single permittivity is a mean over directions, and the single index and the reflectance follow from the mean electronic permittivity. The principal indices are listed lowest first, and the birefringence is their spread.", "Tensors have x along a and y in the plane of a and b, and a Born tensor is that of the atom at its site's listed position, with a row for each direction of the field. An element's sites are numbered in the structure's order.", "The structure's stability wasn't tested in HSE06.", "The remaining notes are on the crystal's structure and ground state.", "In a wide-gap oxide of Ti, V, Nb, Ta, Mo or W, the gap in r²SCAN is typically 0 to 15% below the measured edge of absorption, by our tests."], "structure": {"cell": {"a": 9.891, "b": 6.445, "c": 5.531, "beta": 115.64}, "sites": [["Na", "8f", 0.1651, 0.0828, 0.0637], ["Ti", "4e", 0, 0.4161, 0.25], ["O", "4e", 0, 0.1415, 0.25], ["O", "8f", 0.1364, 0.4483, 0.065]], "relaxed_in": "r²SCAN", "starting_structure": "a calculated one from the Materials Cloud three-dimensional crystals database, as copied in the data set Massive Atomic Diversity"}, "values": {"electronic_permittivity": 2.91, "refractive_index": 1.71, "principal_refractive_indices": [1.595, 1.699, 1.818], "birefringence": 0.223, "reflectance_below_the_gap": 0.068, "electronic_polarisability_Å3_per_formula_unit": 7.38, "electronic_permittivity_tensor": [[2.67, 0, -0.29], [0, 2.89, 0], [-0.29, 0, 3.17]], "born_charges_e": [{"site": "Na", "mean": 1.08, "tensor": [[1.14, -0.14, 0.05], [-0.13, 1.11, 0.18], [0.07, -0.05, 0.97]]}, {"site": "Ti", "mean": 3.71, "tensor": [[3.06, 0, -1.13], [0, 3.38, 0], [-1.25, 0, 4.7]]}, {"site": "O1", "mean": -1.84, "tensor": [[-1.26, 0, 0.05], [0, -3.16, 0], [0.18, 0, -1.11]]}, {"site": "O2", "mean": -2.01, "tensor": [[-2.04, -0.02, 0.49], [0.05, -1.23, 0.63], [0.46, 0.83, -2.77]]}]}, "ground_state": {"method": "r²SCAN", "program": "dft", "energy_above_hull_meV_per_atom": 0, "magnetic_order": "none"}, "run_times": {"this_property": ["HSE06 single point (12 atoms, 24 k-points): 11 s on 16 vCPUs (Intel Xeon).", "HSE06 DFPT permittivity and Born charges with their ground state (12 atoms, 24 k-points, further k-points of its own for the field's response): 41 s on 16 vCPUs (Intel Xeon).", "Together these used 14 vCPU-minutes."]}}